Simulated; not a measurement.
{"formula": "GeO2", "crystal": "rutile GeO2", "space_group": "P4_2/mnm", "property": "how much a point defect lowers the lattice thermal conductivity", "of": {"defect": "C on O's site", "site": "4f (0.3057, 0.3057, 0)", "charge": 0, "unpaired_electrons": 0, "guest's_distance_from_that_site_in_r²SCAN_Å": 0.04, "masses_amu": {"C": 12.0, "O": 16.0}, "1e20_per_cm3_as_percent_of_the_atoms": 0.094}, "series": ["Defects on O's site in rutile GeO2, at a charge of 0, as scatterers of heat", "C on O's site in rutile GeO2, at each charge, as a scatterer of heat", "C on O's site in different crystals, at a charge of 0, as a scatterer of heat"], "method": {"programs": "VASP 6.6.1 for the forces, phono3py 4.13 for three-phonon scattering and the Boltzmann equation, FourPhonon 1.3 for four-phonon scattering, and our own scripts for the sum over the three lowest branches, isotope scattering (by Tamura's formula), relaxations, force constants and T-matrix", "steps": ["The defect's spin and starting structure were taken from a separate search of ours in VASP, among several structures.", "It was relaxed in r²SCAN in supercells of 72 and 192 sites, and from r²SCAN's structure in HSE06 and in PBEsol in 72, each at that method's own lattice constants. Its distances and stretching constants are given for the large supercell in r²SCAN, and for the small one in the other two.", "In each of those, force constants were calculated for the guest and its first neighbours, and for any far-moved or spin-bearing atoms and their neighbours, by moves of ±0.02 Å, with symmetry used for equivalent atoms. In r²SCAN's small supercell that was done for the nearest 17 atoms, out to about the second neighbours, and every method takes the outer ones' part from there. HSE06 and PBEsol take the change from the small supercell to the large one from r²SCAN. Further out, to about 8 Å, the change in the force constants comes from the defect's strain and the pure crystal's third-order constants.", "Each phonon's rate of scattering is the T-matrix's, which holds to all orders for one defect in an endless crystal (after Mingo and others, 2010). It's averaged over the defect's orientations, multiplied by the concentration, and added to the phonon's other rates. A rate that is given for a frequency is a weighted mean over the phonons within about 12% of it, each scaled to it as the fourth power (or within about 20% and as the square, for the pure crystal's). So near a sharp resonance it can be far from the rate at that very frequency. Mass and bonds interfere, so their separate parts don't add up to the whole. A resonance here is a frequency at which one scattering channel's phase shift rises through an odd multiple of π/2, where that channel scatters as strongly as it can. It may be sharp or very broad, and is counted only if the shift goes on by at least 0.1π before it falls back. The shifts are found with the crystal's spectrum smoothed over about 0.2% of its highest frequency, so a resonance that needs a sharper feature of that spectrum, such as a flat band's edge, isn't counted. In 200 tests on coarser grids of frequencies and wavevectors, 96% gave the same result within 3%. In the others the lowest resonance moved by up to 60%, or was found on only one grid.", "The pure crystal was relaxed in each method, at 0 K and with no thermal expansion. HSE06's was relaxed in r²SCAN with the hybrid's change in the forces and stress added, as found in a supercell of 72 atoms.", "Its harmonic force constants come from moving each atom by ±0.02 Å, in r²SCAN in a supercell of 192 atoms. HSE06's and PBEsol's are those, plus the method's own difference from r²SCAN in 72 atoms. Each supercell has one k-point, away from Γ, and a cutoff of 420 eV. The host's Ge has its d shell in the PAW core. The dipoles' long-range part has VASP's Born charges in PBEsol, and the electronic permittivity in r²SCAN from our DFT code. It's multiplied by 1.07 in HSE06 and 0.89 in PBEsol, as fitted to their distant force constants.", "Its third- and fourth-order constants were fitted to the forces in small, randomly shaken supercells, in r²SCAN and in PBEsol. HSE06 has no fit of its own. It takes r²SCAN's, with the third order multiplied by 0.98, the ratio of the two methods' cubic forces in one shaken supercell.", "The conductivity is the lattice's alone, with three-phonon, four-phonon and natural isotope scattering, and is a mean over directions unless one is named. Relaxation times were summed over a mesh of 5,625 wavevectors, except in the three lowest branches, which our own script summed over 6,000 distinct ones that crowd towards Γ. There the three- and four-phonon rates are interpolated, with the three-phonon ones near Γ calculated on meshes two and four times as fine. For longer waves than were calculated, both are taken to fall as the square of the frequency. What the full solution of the Boltzmann equation adds to the relaxation times' result was taken from a mesh of 1,053 wavevectors, and the tunnelling between branches was added."], "known_error": "This method missed our pass mark against measurements at 300 K. For 11 impurities that give few free carriers, r²SCAN's added thermal resistivity is typically off by a factor of 1.6, either way, where the mark was 1.5. The worst three are off by 2.5 to 3, and the conductivity itself typically by 22%. Of 21 pairs of their samples that differ clearly, 15 are in the right order. A twelfth impurity gave no result. No oxide is in that check. The change in the force constants is cut off beyond the nearest atoms, in every method alike. Against r²SCAN's own forces for a frozen sound wave, on ten dopants, that put the bonds' part of the scattering off by about 10% in the middle of the acoustic band, and by a typical factor of 1.5 (2.7 at worst) at the lowest frequencies tested, either way. Against published calculations of 12 defects, r²SCAN's added resistivity is within 40% for nine. For three shallow dopants it's about two to four times smaller than theirs, which we haven't explained."}, "results": {"r²SCAN": {"mean_conductivity_at_300_K_W_per_m_K": {"pure": 53.2, "1e17 per cm³": 53.2, "1e18 per cm³": 53.1, "1e19 per cm³": 52.3, "1e20 per cm³": 46.0, "1e21 per cm³": 27.2}, "defects_per_cm3_that_lower_it_by": {"a tenth": 6.8e+19, "half": "over 1e21"}, "with_1e20_defects_per_cm3": {"fall_at_300_K_percent": 13, "added_thermal_resistivity_at_300_K_m_K_per_kW": 2.9, "conductivity_at_300_K_with_part_of_the_scattering_W_per_m_K": {"the change of mass alone": 53.0, "the change of the bonds alone": 46.1}, "other_conductivities_W_per_m_K": {"across c, at 300 K": {"pure": 44.8, "with_defects": 38.8}, "along c, at 300 K": {"pure": 69.9, "with_defects": 60.5}, "at 200 K": {"pure": 94.8, "with_defects": 74.5}, "at 400 K": {"pure": 36.8, "with_defects": 33.3}, "at 600 K": {"pure": 22.9, "with_defects": 21.5}, "with boundaries that limit free paths to 20 nm, at 300 K": {"pure": 15.3, "with_defects": 14.0}, "with boundaries that limit free paths to 100 nm, at 300 K": {"pure": 28.5, "with_defects": 24.7}, "with boundaries that limit free paths to 1000 nm, at 300 K": {"pure": 43.2, "with_defects": 36.8}}, "below_which_half_of_the_heat_is_carried_by_relaxation_times_at_300_K": {"frequency_THz": {"pure": 4.1}, "free_path_nm": {"pure": 68}}, "mean_scattering_rates_of_phonons_at_300_K_per_ns": {"1.5 THz": {"by_the_defects": 0.29, "by_their_mass_alone": 0.00045, "by_their_bonds_alone": 0.29, "in_the_pure_crystal": 12}, "2 THz": {"by_the_defects": 0.95, "by_their_mass_alone": 0.0014, "by_their_bonds_alone": 0.96, "in_the_pure_crystal": 22}, "3 THz": {"by_the_defects": 6.7, "by_their_mass_alone": 0.0062, "by_their_bonds_alone": 6.8, "in_the_pure_crystal": 47}, "4 THz": {"by_the_defects": 42, "by_their_mass_alone": 0.017, "by_their_bonds_alone": 42, "in_the_pure_crystal": 77}, "6 THz": {"by_the_defects": 49, "by_their_mass_alone": 0.12, "by_their_bonds_alone": 49, "in_the_pure_crystal": 200}, "8 THz": {"by_the_defects": 30, "by_their_mass_alone": 0.78, "by_their_bonds_alone": 30, "in_the_pure_crystal": 260}}}, "lowest_resonance": "none up to 12 THz, below which over 90% of the pure crystal's heat is carried", "the_guest's_neighbours": [{"to": "3 Ge", "distance_Å": 1.95, "stretching_constant_eV_per_Å2": 14.5}], "O's_neighbours_in_the_pure_crystal": [{"to": "2 Ge", "distance_Å": 1.89, "stretching_constant_eV_per_Å2": 8.7}, {"to": "1 Ge", "distance_Å": 1.91, "stretching_constant_eV_per_Å2": 6.1}], "principal_stiffnesses_against_moving_that_atom_alone_eV_per_Å2": {"C": [9.8, 22.4, 35.7], "O in the pure crystal": [7.6, 22.4, 30.5]}}, "HSE06": {"mean_conductivity_at_300_K_W_per_m_K": {"pure": 51.7, "1e17 per cm³": 51.6, "1e18 per cm³": 51.6, "1e19 per cm³": 50.8, "1e20 per cm³": 45.2, "1e21 per cm³": 27.3}, "defects_per_cm3_that_lower_it_by": {"a tenth": 7.5e+19, "half": "over 1e21"}, "with_1e20_defects_per_cm3": {"fall_at_300_K_percent": 13, "added_thermal_resistivity_at_300_K_m_K_per_kW": 2.8, "conductivity_at_300_K_with_part_of_the_scattering_W_per_m_K": {"the change of mass alone": 51.4, "the change of the bonds alone": 45.2}, "other_conductivities_W_per_m_K": {"across c, at 300 K": {"pure": 43.1, "with_defects": 37.7}, "along c, at 300 K": {"pure": 68.7, "with_defects": 60.0}, "at 200 K": {"pure": 91.6, "with_defects": 73.1}, "at 400 K": {"pure": 35.8, "with_defects": 32.6}, "at 600 K": {"pure": 22.4, "with_defects": 21.1}, "with boundaries that limit free paths to 20 nm, at 300 K": {"pure": 15.3, "with_defects": 14.0}, "with boundaries that limit free paths to 100 nm, at 300 K": {"pure": 27.9, "with_defects": 24.5}, "with boundaries that limit free paths to 1000 nm, at 300 K": {"pure": 42.1, "with_defects": 36.3}}, "below_which_half_of_the_heat_is_carried_by_relaxation_times_at_300_K": {"frequency_THz": {"pure": 4.1}, "free_path_nm": {"pure": 66}}, "mean_scattering_rates_of_phonons_at_300_K_per_ns": {"1.5 THz": {"by_the_defects": 0.27, "by_their_mass_alone": 0.00044, "by_their_bonds_alone": 0.27, "in_the_pure_crystal": 13}, "2 THz": {"by_the_defects": 0.9, "by_their_mass_alone": 0.0013, "by_their_bonds_alone": 0.9, "in_the_pure_crystal": 22}, "3 THz": {"by_the_defects": 6.6, "by_their_mass_alone": 0.0061, "by_their_bonds_alone": 6.6, "in_the_pure_crystal": 49}, "4 THz": {"by_the_defects": 41, "by_their_mass_alone": 0.017, "by_their_bonds_alone": 41, "in_the_pure_crystal": 82}, "6 THz": {"by_the_defects": 48, "by_their_mass_alone": 0.097, "by_their_bonds_alone": 48, "in_the_pure_crystal": 220}, "8 THz": {"by_the_defects": 28, "by_their_mass_alone": 0.72, "by_their_bonds_alone": 28, "in_the_pure_crystal": 270}}}, "lowest_resonance": "none up to 12 THz, below which over 90% of the pure crystal's heat is carried", "the_guest's_neighbours": [{"to": "3 Ge", "distance_Å": 1.95, "stretching_constant_eV_per_Å2": 14.5}], "O's_neighbours_in_the_pure_crystal": [{"to": "2 Ge", "distance_Å": 1.88, "stretching_constant_eV_per_Å2": 8.5}, {"to": "1 Ge", "distance_Å": 1.91, "stretching_constant_eV_per_Å2": 5.4}], "principal_stiffnesses_against_moving_that_atom_alone_eV_per_Å2": {"C": [10.1, 22.6, 35.5], "O in the pure crystal": [7.9, 22.5, 30.4]}}, "PBEsol": {"mean_conductivity_at_300_K_W_per_m_K": {"pure": 44.9, "1e17 per cm³": 44.9, "1e18 per cm³": 44.8, "1e19 per cm³": 44.0, "1e20 per cm³": 38.3, "1e21 per cm³": 22.0}, "defects_per_cm3_that_lower_it_by": {"a tenth": 6.1e+19, "half": 9.5e+20}, "with_1e20_defects_per_cm3": {"fall_at_300_K_percent": 15, "added_thermal_resistivity_at_300_K_m_K_per_kW": 3.8, "conductivity_at_300_K_with_part_of_the_scattering_W_per_m_K": {"the change of mass alone": 44.7, "the change of the bonds alone": 38.3}, "other_conductivities_W_per_m_K": {"across c, at 300 K": {"pure": 37.7, "with_defects": 32.1}, "along c, at 300 K": {"pure": 59.1, "with_defects": 50.6}, "at 200 K": {"pure": 78.8, "with_defects": 60.7}, "at 400 K": {"pure": 31.2, "with_defects": 27.9}, "at 600 K": {"pure": 19.5, "with_defects": 18.2}, "with boundaries that limit free paths to 20 nm, at 300 K": {"pure": 13.9, "with_defects": 12.6}, "with boundaries that limit free paths to 100 nm, at 300 K": {"pure": 25.1, "with_defects": 21.6}, "with boundaries that limit free paths to 1000 nm, at 300 K": {"pure": 37.1, "with_defects": 31.1}}, "below_which_half_of_the_heat_is_carried_by_relaxation_times_at_300_K": {"frequency_THz": {"pure": 4.0}, "free_path_nm": {"pure": 59}}, "mean_scattering_rates_of_phonons_at_300_K_per_ns": {"1.5 THz": {"by_the_defects": 0.44, "by_their_mass_alone": 0.00056, "by_their_bonds_alone": 0.44, "in_the_pure_crystal": 17}, "2 THz": {"by_the_defects": 1.5, "by_their_mass_alone": 0.0017, "by_their_bonds_alone": 1.5, "in_the_pure_crystal": 29}, "3 THz": {"by_the_defects": 13, "by_their_mass_alone": 0.0076, "by_their_bonds_alone": 13, "in_the_pure_crystal": 55}, "4 THz": {"by_the_defects": 64, "by_their_mass_alone": 0.02, "by_their_bonds_alone": 64, "in_the_pure_crystal": 94}, "6 THz": {"by_the_defects": 47, "by_their_mass_alone": 0.28, "by_their_bonds_alone": 47, "in_the_pure_crystal": 220}, "8 THz": {"by_the_defects": 36, "by_their_mass_alone": 1.3, "by_their_bonds_alone": 36, "in_the_pure_crystal": 240}}}, "lowest_resonance": "none up to 11 THz, below which over 90% of the pure crystal's heat is carried", "the_guest's_neighbours": [{"to": "3 Ge", "distance_Å": 1.95, "stretching_constant_eV_per_Å2": 14.0}, {"to": "1 O", "distance_Å": 2.54, "stretching_constant_eV_per_Å2": 5.4}], "O's_neighbours_in_the_pure_crystal": [{"to": "2 Ge", "distance_Å": 1.9, "stretching_constant_eV_per_Å2": 8.0}, {"to": "1 Ge", "distance_Å": 1.93, "stretching_constant_eV_per_Å2": 5.4}, {"to": "1 O", "distance_Å": 2.44, "stretching_constant_eV_per_Å2": 6.6}], "principal_stiffnesses_against_moving_that_atom_alone_eV_per_Å2": {"C": [8.0, 20.5, 32.9], "O in the pure crystal": [6.3, 20.3, 27.6]}}}, "agreement": "At 300 K, 1e20 of these defects per cm³ lower the mean conductivity by 13% in r²SCAN, 13% in HSE06 and 15% in PBEsol. So the methods roughly agree on the added resistivity, whose largest value is 1.38 times the smallest. Beside that of the O that it replaces, the guest's mean stiffness is 12% higher in r²SCAN, 12% higher in HSE06 and 13% higher in PBEsol. In every method the change of the bonds alone scatters more than that of mass. None of them has a resonance in the range that was searched.", "structure": {"host": {"cell_in_Å": {"r²SCAN": {"a": 4.421, "c": 2.888}, "HSE06": {"a": 4.417, "c": 2.879}, "PBEsol": {"a": 4.449, "c": 2.909}}, "sites_in_r²SCAN": [["Ge", "2a", 0.0, 0.0, 0.0], ["O", "4f", 0.3057, 0.3057, 0.0]], "starting_structure": "a measured one from the Crystallography Open Database"}, "the_guest's_place_in_r²SCAN_as_fractions_of_the_cell": [0.3, 0.3, 0.0], "nearby_atoms_in_r²SCAN_in_Å_from_the_guest_with_x_along_a_and_y_in_the_plane_of_a_and_b": [["C", 0.0, 0.0, 0.0], ["Ge", -1.38, -1.38, 0.0], ["Ge", 0.91, 0.91, 1.47], ["Ge", 0.91, 0.91, -1.47], ["O", 1.79, 1.79, 0.0], ["O", -0.48, -2.22, 1.47], ["O", -2.22, -0.48, 1.47], ["O", -0.48, -2.22, -1.47], ["O", -2.22, -0.48, -1.47], ["O", -0.47, 2.25, 1.44], ["O", 2.25, -0.47, 1.44], ["O", -0.47, 2.25, -1.44], ["O", 2.25, -0.47, -1.44], ["O", 0.03, 0.03, 2.93], ["O", 0.03, 0.03, -2.93], ["O", 1.73, -2.66, 0.0], ["O", -2.66, 1.73, 0.0]]}, "notes": {"on all the methods": ["These values are for this defect alone, spread at random, with no clusters or precipitates. The higher concentrations may be far more than the crystal can dissolve.", "Spin–orbit coupling is left out.", "In r²SCAN, the added resistivity at 1e20 per cm³ changes by 1.4% without the finest mesh of wavevectors, by relaxation times, and by 17% if the second neighbours' own force constants come from the strain alone. So the change in the bonds reaches far, and some of it probably lies beyond the atoms that were moved.", "The pure crystal's own force constants and scattering rates were calculated once beforehand, in 280 core-hours, which the runs below leave out."]}, "run_times": ["r²SCAN relaxation in VASP (72 atoms): 184 s on 16 vCPUs (AMD EPYC).", "r²SCAN force constants in VASP (72 atoms): 1,605 s on 16 vCPUs (AMD EPYC).", "the change in the force constants, and the supercell's stability, 4 runs: 1 to 2 s each on 4 vCPUs (AMD EPYC, Intel Xeon).", "r²SCAN relaxation in VASP (192 atoms): 1,052 s on 32 vCPUs (AMD EPYC).", "r²SCAN force constants in VASP, 3 runs (192 atoms): 1,221 to 1,399 s each on 32 vCPUs (AMD EPYC, Intel Xeon).", "the T-matrix, and the Boltzmann equation in phono3py, 3 runs: 184 to 231 s each on 16 vCPUs (Intel Xeon).", "the scattering's phase shifts, for any resonances, 3 runs: 65 to 68 s each on 16 vCPUs (AMD EPYC, Intel Xeon).", "HSE06 relaxation in VASP (72 atoms): 690 s on 16 vCPUs (AMD EPYC).", "HSE06 force constants in VASP (72 atoms): 3,381 s on 16 vCPUs (AMD EPYC).", "PBEsol relaxation in VASP (72 atoms): 131 s on 16 vCPUs (Intel Xeon).", "PBEsol force constants in VASP (72 atoms): 583 s on 16 vCPUs (AMD EPYC)."]}